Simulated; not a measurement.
{"formula": "ZnGeO3", "space_group": "R-3", "property": "point defect", "of": {"defect": "Ge on Zn's site"}, "method": {"name": "r²SCAN supercell at one k-point, searched from several starting structures in PBEsol, relaxed in VASP, given its energies by single points in our DFT code, corrected for its size, and set against HSE06's band edges", "program": "VASP 6.6.1 for the supercells' structures, with our DFT code for their energies, our DFT code for the band edges and the permittivity, and pydefect 0.10.1 for the correction", "known_error": "This sort of defect wasn't checked systematically, but donors' levels deeper than 0.1 eV were 0.4 eV from measured ones on average, and anion vacancies' 0.6 eV; formation energies were 0.5 eV off for Schottky and Frenkel pairs, nearly all in halides, and a like calculation of neutral oxygen vacancies was 0.8 eV off. All those tests but the oxygen vacancies' had VASP's energies for the supercells, and not our DFT code's. The cells weren't relaxed again in our DFT code, which would usually change the energies only slightly."}, "notes": ["Charges from +2 to 0 were calculated, in a supercell of 80 atoms whose images lie 9.9 Å apart. There, at one mean-value k-point, away from Γ, VASP relaxed nine defect structures with PBEsol, and then, with r²SCAN, the best at each charge that the defect held. A relaxation stops, often at its first step in the second functional, once it is predicted to gain under 4 meV more in the first or 8 meV in the second, and that gain is counted. One that runs out of steps may have up to 50 meV left. The size correction (after Kumagai and Oba) uses a static permittivity of 11.9 to 18.6 by axis.", "The remaining notes are on the crystal's structure and ground state.", "The gap in r²SCAN is typically 20 to 30% too narrow, by our tests."], "caution": "Some of these results are doubtful; see the notes after them.", "structure": {"cell": {"a": 4.966, "c": 13.852}, "sites": [["Zn", "6c", 0, 0, 0.1326], ["Ge", "6c", 0, 0, 0.3437], ["O", "18f", 0.015, 0.3765, 0.9237]], "relaxed_in": "r²SCAN", "starting_structure": "a calculated one from the Materials Project"}, "values": {"host_band_gap_eV": 4.42, "stable_charges": null, "transition_levels": [{"charges": "+2/+1", "above_valence_band_eV": null, "below_conduction_band_eV": null}, {"charges": "+1/0", "above_valence_band_eV": null, "below_conduction_band_eV": null}], "formation_energy_with_fermi_level_at_valence_band_top_eV": {"+2": -5.24, "+1": null, "0": 2.23}, "formation_energy_with_fermi_level_in_mid_gap_eV": -0.82, "growth_for_these_energies": {"favours_the_defect": "most", "chemical_potentials_from_elements_at_0_K_eV": {"Ge": 0.0, "Zn": -0.68}, "in_equilibrium_with": ["the phases into which the crystal would decompose, in its place", "elemental Ge", "solid GeO₂ from the Materials Project"]}, "opposite_growth": {"chemical_potentials_from_elements_at_0_K_eV": {"Ge": -3.25, "Zn": -2.31}, "in_equilibrium_with": ["the phases into which the crystal would decompose, in its place", "O₂ gas at 1000 K and 1 bar", "solid Zn₂GeO₄ from Alexandria"], "adds_to_formation_energy_eV": 1.63}, "unpaired_electrons": {"+2": 0, "+1": 1, "0": 0}}, "ground_state": {"method": "r²SCAN", "program": "our DFT code", "energy_above_hull_meV_per_atom": 16, "magnetic_order": "none"}, "notes_on_the_results": {"notes": ["Aligned by the mean electrostatic potential, HSE06's valence-band top lies 0.91 eV below r²SCAN's, and its conduction-band bottom 0.33 eV above r²SCAN's, whose gap is 3.18 eV with the supercell's settings. Unless it is said below, a deep level stays put while those edges move, so its depth changes by that edge's shift.", "The formation energies and levels are from single points in our DFT code with r²SCAN, at the same k-point, on the structures that VASP relaxed: the perfect cell's and the defect's at charges of +2, +1 and 0, and also as the trapped electron distorts it. The elements' energies are our DFT code's too, as the chemical potentials are. The structures, the spins, the orbitals that decide which states count and the relaxation that follows a capture are VASP's. So are r²SCAN's own gap and band edges above.", "The charges' crossing (+2/0) lies 3.74 eV above the valence-band top.", "At a charge of +2, it has 6 O at 1.88 to 2.05 Å, where Zn had 6 O at 1.99 to 2.30 Å. At a charge of 0, it has 6 O at 2.09 to 2.37 Å, where Zn had 6 O at 1.99 to 2.30 Å. At a charge of +1 the defect has the localised electron. 35% of its orbital is on one Ge, with 46% in all on six O nearby. The Ge's 6 bonds to O, of 1.88 to 2.05 Å, lengthen by between 0.08 and 0.22 Å.", "These energies put the crystal 16 meV per atom above its competing phases of other formulas, which is within the functional's error, so it is taken as level with them, which narrows the chemical potentials' range or fixes them.", "The following capture's numbers are only for information, and aren't settled, since the energy of one of its two charges isn't. At a charge of +1 the defect can capture a hole from the valence-band top, which frees 3.59 eV. The atoms then move, by 2.0 amu^½ Å in mass-weighted distance, and give 1.45 eV to phonons, so the emission peaks at 2.14 eV. Of that relaxation, 0.38 eV is the correction for the cell's size, mostly for the ions' polarisation beyond it. The motion and its forces are only those within the cell. By the forces that set off that motion, the phonons' mean energy is 66 meV, and so the Huang–Rhys factor is 22. That makes the band 0.73 eV wide at half its height in the cold, and 0.79 eV at 300 K. The two states' parabolas cross 0.79 eV up, which is the classical barrier to capture without light. Any error in HSE06's gap passes into these energies.", "No run was made at a negative charge, since the search stops where PBEsol shows no level of the defect's own for more electrons, so such a state isn't ruled out.", "At a charge of +1 the electron is loosely trapped. In our tests such ones came out up to 1.1 eV deeper than in HSE06, so that charge's energy and levels aren't settled.", "These numbers aren't settled, and are only for information. The charges that came out stable are +2, +1 and 0. With the Fermi level at the valence-band top, the formation energy came out at −1.65 eV at a charge of +1. A localised carrier's energy is from an orbital of the distorted cell without it, and moves with its band edge from r²SCAN to HSE06. Counted from the valence-band top, the runs put the level (+2/+1) at 3.59 eV and the level (+1/0) at 3.88 eV.", "O₂ is taken as no richer than at 1000 K and 1 bar, and all else is at 0 K. With the Fermi level less than 2.62 eV above the valence-band top its energy is below zero, so it would form until it had pushed the Fermi level back.", "Only the nearest neighbours are listed, so longer bonds may be left out. HSE06 often makes so wide a gap too narrow, by a few tenths of an eV or, in the widest, by over 2 eV, so levels may lie further from one edge or both than is given, and one just inside the true gap may be missed. The edges' error also passes into the formation energies of charged states, and of those with a shallow or localised carrier.", "The remaining notes are on the crystal's structure and ground state.", "Learned potentials relaxed some other structures of this formula and put them higher, and DFT didn't calculate them, so one may still be lower."]}, "run_times": {"this_property": ["Our DFT code, r²SCAN single point, 6 runs: from 5 s (10 atoms, 98 k-points) to 43 s (80 atoms, 1 k-point, spin-polarised, charged cell) on 4 vCPUs (Intel Xeon), summing to 2.1 min.", "Our DFT code, HSE06 single point with band energies (10 atoms, 4×4×4 k-mesh, bands at 1 k-point): 23 s on 16 vCPUs (AMD EPYC).", "Our DFT code, r²SCAN single point with band energies, 2 runs (10 atoms, 6×6×6 k-mesh): 7 s (bands at 4 k-points) and 11 s (bands at 18 k-points) on 4 vCPUs (Intel Xeon).", "Our DFT code, r²SCAN DFPT Γ-point phonons, permittivity and Born charges with their ground state (10 atoms, 98 k-points, further k-points of its own for the field's response): 24 s on 4 vCPUs (AMD EPYC).", "pydefect, finite-size charge corrections, 13 runs: 3 to 6 s each on 4 vCPUs (AMD EPYC), summing to 50 s.", "Its runs, timed or not, include those on the perfect crystal, and any on an element, but not those behind its hull of competing phases."]}}